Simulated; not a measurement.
{"formula": "Rb2VSe2S", "space_group": "C2/m", "property": "spin–orbit splittings at the band edges", "method": {"name": "r²SCAN with spin–orbit coupling", "program": "dft", "known_error": "In our tests on 11 semiconductors with no atom heavier than tellurium, r²SCAN's split-off energies were typically 5% under the measured ones (in Carrier and Wei, arXiv:cond-mat/0403409), while its gaps are usually too narrow, and its spin splittings have had only one test against measurement (Sakano et al., arXiv:1205.3005)."}, "notes": ["The bands, and so the gap, were made self-consistent with spin–orbit coupling, with no atom moved.", "The crystal has an inversion, which with time reversal keeps every level twofold, so no band's spins are split.", "Coordinates of k are in the reciprocal axes of the conventional cell."], "caution": "The crystal's structure or ground state is in some doubt; see the notes after the results.", "values": {"r²SCAN_gap_without_the_coupling_eV": 0.86, "r²SCAN_gap_with_the_coupling_eV": 0.86, "valence_top_at": "zone-boundary point k = (0.5, 0.5, −0.5)", "conduction_bottom_at": "Γ", "valence_spin_splitting_meV": 0, "valence_spin_splitting_coefficient_α_eV_Å": 0, "conduction_spin_splitting_meV": 0, "conduction_spin_splitting_coefficient_α_eV_Å": 0}, "structure": {"cell": {"a": 13.627, "b": 7.042, "c": 9.842, "beta": 126.21}, "sites": [["Rb", "4i", 0.0835, 0, 0.3521], ["Rb", "4i", 0.2879, 0, 0.1796], ["V", "4i", 0.3971, 0, 0.839], ["Se", "4i", 0.2057, 0, 0.7723], ["Se", "4i", 0.3974, 0, 0.6082], ["S", "4g", 0, 0.2498, 0]], "relaxed_in": "r²SCAN+rVV10", "starting_structure": "a calculated one from the Open Quantum Materials Database"}, "ground_state": {"method": "r²SCAN+rVV10", "program": "dft", "energy_above_hull_meV_per_atom": 5, "magnetic_order": "none"}, "notes_on_the_results": {"notes": ["Without the coupling, neither edge is a threefold level that lies clear of the other bands, so no split-off energy is given.", "The remaining notes are on the crystal's structure and ground state.", "At its size, the gap in r²SCAN+rVV10 is typically 20 to 40% too narrow, by our tests, and can be under half the real one."]}, "run_times": {"this_property": ["r²SCAN single point, 2 runs (12 atoms): 7 s (30 k-points) and 15 s (108 k-points) on 4 vCPUs (Intel Xeon).", "r²SCAN single point with band energies (12 atoms, 60 k-points, bands at 107 k-points): 25 s on 16 vCPUs (Intel Xeon).", "r²SCAN single point with band energies (12 atoms, 60 k-points, bands at 22 k-points): 13 s on 4 vCPUs (Intel Xeon).", "r²SCAN+SOC single point with band energies (12 atoms, 45 k-points, with a search for the band edges over many further k-points): 33 s on 16 vCPUs (Intel Xeon).", "Together these used 18 vCPU-minutes."]}}